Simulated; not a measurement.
{"formula": "Mn4GaAlC2", "space_group": "P-6m2", "property": "altermagnetism and spin splitting", "method": {"name": "r²SCAN", "program": "dft", "known_error": "Its classing of a given order agreed with a second analysis for all 137 antiferromagnets in our tests, and r²SCAN overstated the largest splitting by 40% in the one metal that we set against photoemission (Yang et al., arXiv:2405.12575)."}, "notes": ["The remaining notes are on the crystal's structure and ground state.", "r²SCAN can give a metal moments that are too large, or that the real one lacks, and can choose the wrong order."], "values": {"is_altermagnet": true, "largest_spin_moment_within_a_sphere_μB": 2.4, "wave_type": "g", "mean_splitting_in_the_top_1_eV_of_filled_states_eV": 0.034, "mean_splitting_in_the_bottom_1_eV_of_empty_states_eV": 0.019, "largest_splitting_in_those_filled_states_eV": 0.25, "largest_spin_polarisation_of_a_current_percent": 0, "is_clearly_below_other_sorts_of_order": null, "best_other_order_less_best_altermagnet_meV_per_magnetic_atom": 14}, "structure": {"cell": {"a": 2.866, "c": 12.692}, "sites": [["Mn", "2g", 0, 0, 0.3338], ["Mn", "2h", "1/3", "2/3", 0.1632], ["Ga", "1a", 0, 0, 0], ["Al", "1d", "1/3", "2/3", 0.5], ["C", "2i", "2/3", "1/3", 0.2488]], "relaxed_in": "r²SCAN", "starting_structure": "a calculated one, made by putting other elements into a structure from the Materials Project or the Crystallography Open Database and relaxing it with the learned potential PET-OMat"}, "ground_state": {"method": "r²SCAN", "program": "dft", "energy_above_hull_meV_per_atom": 4, "magnetic_order": "antiferromagnetic"}, "notes_on_the_results": {"notes": ["In the calculated order, spins are parallel out to 3.96 Å, and opposed in all of the Mn2–Mn2 pairs at 4.14 Å and in all of the Mn1–Mn1 pairs at 4.22 Å. An element's sites are numbered as they come in the structure. The real crystal's pattern can be another.", "It is an altermagnet, of g-wave type. No translation or inversion takes one spin's atoms to the other's, but a sixfold rotoinversion does. So the two spins' bands are split, with a sign that changes across four surfaces through Γ. Of the orders that were searched, the best that isn't an altermagnet lies 14 meV per Mn higher. That compares the best order of each sort on the structure and k-points of the search's rougher runs, and so leaves out what each gains by relaxing. The two oppose about the same shares of the near pairs of spins, so a list of orders by those shares may show them as one. An order that alternates from cell to cell is no altermagnet. For each of the 3 distinct ways to double the cell, the one that is most like this order was also run, with no atom moved from this order's own relaxed structure. The lowest of those, which alternates across the (001) planes, lies 17 meV per Mn higher. The energy that is given for the best other order counts the lowest of the doubled cells too.", "The splittings leave out spin–orbit coupling, and are between each band and the same band of the other spin at its k-point. A mean splitting is over a mesh of 1,009 k-points that is skewed to keep off the planes where symmetry allows no splitting. The largest splitting found in the top 1 eV of the filled states is 0.25 eV, between −0.87 and −0.62 eV from the Fermi level, at a point near k = (0.33, 0.21, 0.22). Bands are paired in order of energy, which understates a splitting where they cross. By its symmetry, a current is unpolarised in every direction. Here k is in the reciprocal axes of the conventional cell."]}, "run_times": {"this_property": ["r²SCAN single point with band energies (8 atoms, 1,156 k-points, bands at 504 k-points, spin-polarised): 23 s on 16 vCPUs (AMD EPYC).", "r²SCAN single point (8 atoms, 784 k-points, spin-polarised): 23 s on 4 vCPUs (AMD EPYC).", "r²SCAN single point, 3 runs (16 atoms, 392 k-points, spin-polarised): 12 to 21 s each on 16 vCPUs (AMD EPYC), summing to 52 s.", "Together these used 22 vCPU-minutes."]}}